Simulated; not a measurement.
{"formula": "Sr2Cu2ZrS5", "space_group": "C2/m", "property": "infrared spectrum", "method": {"name": "r²SCAN, from the harmonic vibrations at Γ and the Born charges", "program": "dft", "known_error": "In our tests of r²SCAN on 200 measured infrared and Raman lines of 41 crystals, half of the frequencies were within 1.6% and nine in ten within 7%, soft ones worst, but no intensity was compared with a measurement."}, "notes": ["By symmetry, the optical modes are 8Ag + 4Bg, seen in Raman spectra alone; and 5Au + 10Bu, seen in infrared spectra alone.", "Only a few kinds of bond are examined in naming a mode's motion, so it may also stretch others.", "The lines are at their harmonic, transverse frequencies. Stability away from Γ wasn't calculated. Intensities are areas, averaged over directions and for a mole of the formula as it's written. A relative one has the largest as 100, and is null where symmetry forbids the line. Brackets give the direction of the field that is absorbed. Only the main shares of the kinetic energy are given.", "The remaining notes are on the crystal's structure and ground state.", "r²SCAN puts Cu's and Ag's filled d levels too high, so such a compound's gap is typically 0.6 to 1.1 eV too narrow, and can close."], "caution": "Some of these results are doubtful; see the notes after them.", "structure": {"cell": {"a": 13.078, "b": 3.877, "c": 9.118, "beta": 116.47}, "sites": [["Sr", "4i", 0.1741, 0, 0.7021], ["Cu", "4i", 0.4444, 0, 0.7079], ["Zr", "2a", 0, 0, 0], ["S", "2d", 0, 0.5, 0.5], ["S", "4i", 0.1536, 0, 0.3011], ["S", "4i", 0.385, 0, 0.057]], "relaxed_in": "r²SCAN", "starting_structure": "a calculated one, made by putting other elements into a structure from the Materials Project or the Crystallography Open Database and relaxing it with the learned potential PET-OMat"}, "values": {"infrared_active_lines": 15, "strongest_line_cm-1": null}, "ground_state": {"method": "r²SCAN", "program": "dft", "energy_above_hull_meV_per_atom": 0, "magnetic_order": "none"}, "notes_on_the_results": {"notes": ["In r²SCAN the gap is only 0.29 eV, under the 0.3 eV that we ask of an infrared spectrum. So the spectrum's numbers are only as calculated, and none but the number of lines counts as a value.", "The Born charges, as means over directions and each element's atoms, are 2.78 for Sr, 0.39 for Cu, 5.22 for Zr and −2.31 for S. A line's dipole needn't follow from the mean Born charges, since their principal values run from 0.18 to 0.80 for Cu, from 2.73 to 7.27 for Zr and from −3.55 to −1.48 for S."]}, "run_times": {"this_property": ["r²SCAN DFPT Γ-point phonons, permittivity and Born charges with their ground state (10 atoms, 200 k-points, 1,350-point k-mesh for the density and further k-points of its own for the field's response): 3.6 min on 16 vCPUs (AMD EPYC)."]}}